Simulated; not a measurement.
{"formula": "SrCa8Sb6", "space_group": "R-3", "property": "infrared spectrum", "method": {"name": "r²SCAN+rVV10, from the harmonic vibrations at Γ and the Born charges, with the response to a field in r²SCAN", "program": "dft", "known_error": "In our tests of r²SCAN on 200 measured infrared and Raman lines of 41 crystals, half of the frequencies were within 1.6% and nine in ten within 7%, soft ones worst, but no intensity was compared with a measurement."}, "notes": ["By symmetry, the optical modes are 7Ag + 7Eg, seen in Raman spectra alone; and 7Au + 7Eu, seen in infrared spectra alone.", "Only a few kinds of bond are examined in naming a mode's motion, so it may also stretch others.", "The lines are at their harmonic, transverse frequencies. Stability away from Γ wasn't calculated. Intensities are areas, averaged over directions and for a mole of the formula as it's written. A relative one has the largest as 100, and is null where symmetry forbids the line. Brackets give the direction of the field that is absorbed. Only the main shares of the kinetic energy are given.", "The values leave out spin–orbit coupling.", "The remaining notes are on the crystal's structure and ground state.", "The gap in r²SCAN+rVV10 is typically 20 to 30% too narrow, by our tests."], "values": {"infrared_active_lines": 14, "strongest_line_cm-1": 189, "its_intensity_km_per_mol": 1557, "total_intensity_km_per_mol": 3834, "highest_polar_longitudinal_frequency_cm-1": 222, "lines": [{"frequency_cm-1": 57, "symmetry": "Eu (⊥ c)", "relative_intensity": 0, "raman_active": false, "kinetic_energy": "Sb 74%, Ca 16%"}, {"frequency_cm-1": 61, "symmetry": "Eg", "relative_intensity": null, "raman_active": true, "kinetic_energy": "Sb 77%, Ca 23%"}, {"frequency_cm-1": 72, "symmetry": "Au (∥ c)", "relative_intensity": 0, "raman_active": false, "kinetic_energy": "Sb 71%, Ca 28%"}, {"frequency_cm-1": 73, "symmetry": "Ag", "relative_intensity": null, "raman_active": true, "kinetic_energy": "Sb 72%, Ca 28%"}, {"frequency_cm-1": 78, "symmetry": "Eg", "relative_intensity": null, "raman_active": true, "kinetic_energy": "Sb 83%, Ca 17%"}, {"frequency_cm-1": 95, "symmetry": "Ag", "relative_intensity": null, "raman_active": true, "kinetic_energy": "Sb 84%, Ca 16%"}, {"frequency_cm-1": 96, "symmetry": "Au (∥ c)", "relative_intensity": 0, "raman_active": false, "kinetic_energy": "Sb 85%"}, {"frequency_cm-1": 97, "symmetry": "Eu (⊥ c)", "relative_intensity": 4, "raman_active": false, "kinetic_energy": "Sr 52%, Sb 36%"}, {"frequency_cm-1": 102, "symmetry": "Au (∥ c)", "relative_intensity": 5, "raman_active": false, "kinetic_energy": "Sr 81%"}, {"frequency_cm-1": 105, "symmetry": "Ag", "relative_intensity": null, "raman_active": true, "kinetic_energy": "Sb 99%"}, {"frequency_cm-1": 107, "symmetry": "Eg", "relative_intensity": null, "raman_active": true, "kinetic_energy": "Sb 70%, Ca 30%"}, {"frequency_cm-1": 114, "symmetry": "Eu (⊥ c)", "relative_intensity": 3, "raman_active": false, "kinetic_energy": "Sb 62%, Sr 20%, Ca 18%"}, {"frequency_cm-1": 119, "symmetry": "Eg", "relative_intensity": null, "raman_active": true, "kinetic_energy": "Ca 69%, Sb 31%", "motion": "stretches Ca–Sb"}, {"frequency_cm-1": 124, "symmetry": "Eu (⊥ c)", "relative_intensity": 53, "raman_active": false, "kinetic_energy": "Ca 83%", "motion": "stretches Ca–Sb"}, {"frequency_cm-1": 124, "symmetry": "Ag", "relative_intensity": null, "raman_active": true, "kinetic_energy": "Ca 89%"}, {"frequency_cm-1": 126, "symmetry": "Au (∥ c)", "relative_intensity": 72, "raman_active": false, "kinetic_energy": "Ca 69%, Sb 31%", "motion": "stretches Ca–Sb"}, {"frequency_cm-1": 147, "symmetry": "Eg", "relative_intensity": null, "raman_active": true, "kinetic_energy": "Ca 82%, Sb 18%", "motion": "stretches Ca–Sb"}, {"frequency_cm-1": 147, "symmetry": "Eu (⊥ c)", "relative_intensity": 2, "raman_active": false, "kinetic_energy": "Ca 74%, Sb 23%", "motion": "stretches Ca–Sb"}, {"frequency_cm-1": 161, "symmetry": "Ag", "relative_intensity": null, "raman_active": true, "kinetic_energy": "Ca 100%"}, {"frequency_cm-1": 173, "symmetry": "Au (∥ c)", "relative_intensity": 4, "raman_active": false, "kinetic_energy": "Ca 90%"}, {"frequency_cm-1": 182, "symmetry": "Au (∥ c)", "relative_intensity": 0, "raman_active": false, "kinetic_energy": "Ca 75%, Sb 24%", "motion": "stretches Ca–Sb"}, {"frequency_cm-1": 188, "symmetry": "Ag", "relative_intensity": null, "raman_active": true, "kinetic_energy": "Ca 76%, Sb 24%", "motion": "stretches Ca–Sb"}, {"frequency_cm-1": 189, "symmetry": "Eu (⊥ c)", "relative_intensity": 100, "raman_active": false, "kinetic_energy": "Ca 76%, Sb 24%", "motion": "stretches Ca–Sb"}, {"frequency_cm-1": 200, "symmetry": "Eg", "relative_intensity": null, "raman_active": true, "kinetic_energy": "Ca 84%, Sb 16%", "motion": "stretches Ca–Sb"}, {"frequency_cm-1": 206, "symmetry": "Ag", "relative_intensity": null, "raman_active": true, "kinetic_energy": "Ca 90%", "motion": "stretches Ca–Sb"}, {"frequency_cm-1": 210, "symmetry": "Au (∥ c)", "relative_intensity": 0, "raman_active": false, "kinetic_energy": "Ca 87%", "motion": "stretches Ca–Sb"}, {"frequency_cm-1": 212, "symmetry": "Eu (⊥ c)", "relative_intensity": 2, "raman_active": false, "kinetic_energy": "Ca 93%", "motion": "stretches Ca–Sb"}, {"frequency_cm-1": 215, "symmetry": "Eg", "relative_intensity": null, "raman_active": true, "kinetic_energy": "Ca 95%", "motion": "stretches Ca–Sb"}]}, "structure": {"cell": {"a": 8.846, "c": 22.796}, "sites": [["Sr", "3a", 0, 0, 0], ["Ca", "6c", 0, 0, 0.3331], ["Ca", "18f", 0.0011, 0.3322, 0.1151], ["Sb", "18f", 0.0009, 0.3378, 0.924]], "relaxed_in": "r²SCAN+rVV10", "starting_structure": "a calculated one from the Alexandria database"}, "ground_state": {"method": "r²SCAN+rVV10", "program": "dft", "energy_above_hull_meV_per_atom": 25, "magnetic_order": "none"}, "notes_on_the_results": {"notes": ["The Born charges, as means over directions and each element's atoms, are 2.18 for Sr, 1.99 for Ca and −3.02 for Sb. A line's dipole needn't follow from the mean Born charges, since their principal values run from 1.57 to 2.48 for Sr and from 1.70 to 2.51 for Ca."]}, "run_times": {"this_property": ["r²SCAN+rVV10 finite-difference Γ-point phonons with their ground state (15 atoms, 3×3×3 k-mesh): 2.0 min on 16 vCPUs (Intel Xeon).", "r²SCAN DFPT permittivity and Born charges with their ground state (15 atoms, 3×3×3 k-mesh, further k-points of its own for the field's response): 24 s on 16 vCPUs (AMD EPYC).", "Together these used 38 vCPU-minutes."]}}